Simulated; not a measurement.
{"formula": "Rb2TcF6", "space_group": "P-3m1", "property": "phonon spectrum", "method": {"name": "harmonic phonons by finite displacements in r²SCAN", "program": "The DFT code for the forces and phonopy 4.13 for the interpolation, with our own scripts for the force constants and sums", "known_error": "In our tests of r²SCAN on magnetic insulators, mostly with a U, the highest optical frequency at Γ, without any longitudinal shift, was typically 1% from the measured one and at worst 35% (17 crystals), and the entropy, which lacks the spins' part, up to 22% too low (4)."}, "notes": ["The force constants are from frozen waves at 6 distinct wavevectors, on a superlattice that is at least 9 Å across.", "Its magnetic state has less symmetry than its space group, as has any distortion that comes with it, which can split modes, and where it makes two kinds of one named point, the softer is listed.", "The LO–TO splitting is from Born charges and ε∞ found by perturbation theory with PBEsol+U, on the crystal as relaxed in PBEsol+U, with a U of 3.5 eV on Tc, so the longitudinal modes and the highest frequency are less sure than the rest.", "The optical frequencies at Γ are without the shift of the longitudinal modes.", "On a superlattice under 10 Å across the displacements may be off by 5% or more, since it has few of the long waves on which they rest.", "The sums over the modes are given whether or not the crystal survives to each temperature, and leave out anharmonicity, thermal expansion and the spins' part.", "An instability between the calculated wavevectors could be missed, as could a weak one to a uniform strain.", "The Debye temperature is that of a Debye spectrum with the same mean frequency, and can lie far from the usual one, which rests on the sound waves.", "The dispersion's lines are in the reciprocal axes of the conventional cell, and run from Γ up to the wave that doubles the primitive cell. A point with * is interpolated, which is least sure for the lowest branches, and can make a real mode imaginary. At ζ = 0 the longitudinal modes have their shift for that direction. On a superlattice under 10 Å across, a low mode with * can be off by half or more, as one was in our test of HfVGe. The moments make some equivalent directions unlike. Each line is only one of those, and its indices don't say which.", "The remaining notes are on the crystal's structure and ground state.", "r²SCAN can choose the wrong magnetic order, or give one to a crystal that really has none."], "caution": "The crystal's structure or ground state is in some doubt; see the notes after the results.", "values": {"has_imaginary_modes": false, "highest_frequency_cm-1": 619, "optical_frequencies_at_gamma_cm-1": [75, 81, 82, 82, 84, 94, 94, 100, 100, 203, 203, 219, 228, 228, 233, 238, 265, 266, 510, 510, 546, 553, 553, 596], "highest_longitudinal_frequency_at_gamma_cm-1": 619, "frequencies_at_zone_boundary_cm-1": {"M": [49, 51, 62, 65, 70, 82, 87, 97, 102, 104, 106, 107, 198, 205, 219, 226, 227, 235, 240, 266, 275, 510, 526, 527, 556, 595, 618], "A": [54, 54, 71, 71, 79, 90, 90, 90, 93, 96, 96, 96, 182, 182, 213, 220, 237, 237, 258, 271, 271, 514, 514, 544, 544, 596, 603], "L": [57, 62, 68, 70, 84, 88, 92, 94, 95, 101, 104, 113, 176, 184, 202, 220, 229, 248, 251, 271, 286, 514, 531, 544, 555, 571, 593]}, "dispersion_cm-1": {"(ζ, 0, 0)": {"ζ = 0": [0, 0, 0, 75, 81, 82, 82, 84, 94, 94, 100, 137, 203, 203, 219, 228, 228, 233, 238, 266, 275, 510, 510, 546, 553, 596, 619], "ζ = 1/4*": [29, 31, 57, 72, 76, 77, 84, 85, 94, 98, 105, 128, 201, 204, 219, 228, 229, 235, 237, 266, 275, 510, 515, 540, 555, 595, 619], "ζ = 1/2": [49, 51, 62, 65, 70, 82, 87, 97, 102, 104, 106, 107, 198, 205, 219, 226, 227, 235, 240, 266, 275, 510, 526, 527, 556, 595, 618]}, "(ζ, ζ, 0)": {"ζ = 0": [0, 0, 0, 75, 81, 82, 82, 84, 94, 94, 100, 137, 203, 203, 219, 228, 228, 233, 238, 266, 275, 510, 510, 546, 553, 596, 619], "ζ = 1/3*": [51, 62, 62, 64, 74, 74, 98, 98, 99, 99, 100, 108, 202, 202, 224, 227, 228, 228, 235, 272, 272, 514, 514, 525, 592, 592, 594], "ζ = 1/2": [49, 51, 62, 65, 70, 82, 87, 97, 102, 104, 106, 107, 198, 205, 219, 226, 227, 235, 240, 266, 275, 510, 526, 527, 556, 595, 618]}, "(0, 0, ζ)": {"ζ = 0": [0, 0, 0, 75, 81, 82, 82, 94, 94, 100, 100, 117, 203, 203, 219, 228, 228, 238, 246, 265, 266, 510, 510, 553, 553, 596, 607], "ζ = 1/4*": [33, 33, 52, 77, 80, 80, 89, 91, 91, 99, 99, 112, 191, 191, 216, 227, 233, 233, 255, 268, 268, 512, 512, 549, 549, 595, 605], "ζ = 1/2": [54, 54, 71, 71, 79, 90, 90, 90, 93, 96, 96, 96, 182, 182, 213, 220, 237, 237, 258, 271, 271, 514, 514, 544, 544, 596, 603]}}, "density_of_states": {"bin_width_cm-1": 40, "percent_of_modes": [1, 17, 26, 0, 6, 15, 11, 1, 0, 0, 0, 0, 6, 8, 7, 1]}, "mean_frequency_cm-1": 237, "mean_frequency_by_element_cm-1": {"Rb": 80, "Tc": 264, "F": 284}, "debye_temperature_of_the_mean_frequency_K": 454, "widest_gap_cm-1": 224, "branch_groups": [{"branches": 12, "range_cm-1": [0, 137], "kinetic_energy_percent": {"Rb": 50, "F": 38, "Tc": 12}}, {"branches": 7, "range_cm-1": [176, 258], "kinetic_energy_percent": {"F": 97}}, {"branches": 2, "range_cm-1": [265, 286], "kinetic_energy_percent": {"F": 81, "Tc": 19}}, {"branches": 6, "range_cm-1": [510, 619], "kinetic_energy_percent": {"F": 84, "Tc": 16}}], "zero_point_energy_meV_per_atom": 44.0, "vibrational_free_energy_meV_per_atom": {"50 K": 43, "100 K": 39, "200 K": 21, "298 K": -7, "600 K": -132, "1000 K": -356}, "vibrational_entropy_J_per_K_mol_atoms": {"50 K": 4.4, "100 K": 11.7, "200 K": 23.1, "298 K": 31.2, "600 K": 47.3, "1000 K": 59.7}, "isochoric_heat_capacity_J_per_K_mol_atoms": {"50 K": 7.6, "100 K": 13.5, "200 K": 19.1, "298 K": 21.6, "600 K": 23.9, "1000 K": 24.6}, "isochoric_specific_heat_at_298_K_J_per_g_K": 0.507, "mean_on_site_force_constant_N_per_m": {"Rb": 36, "Tc": 669, "F": 126}, "rms_displacement_along_one_axis_at_298_K_Å": {"Rb": 0.134, "Tc": 0.105, "F": 0.146}, "rms_displacement_along_one_axis_at_0_K_Å": {"Rb": 0.052, "Tc": 0.039, "F": 0.071}, "rms_displacement_by_axis_at_298_K_Å": {"Rb": {"c": 0.141, "perpendicular to c": 0.13}, "Tc": {"c": 0.113, "perpendicular to c": 0.101}, "F": {"c": 0.152, "perpendicular to c": 0.144}}}, "structure": {"cell": {"a": 5.981, "c": 4.759}, "sites": [["Rb", "2d", "1/3", "2/3", 0.2944], ["Tc", "1a", 0, 0, 0], ["F", "6i", 0.157, 0.843, 0.776]], "relaxed_in": "r²SCAN", "starting_structure": "a measured one from the Crystallography Open Database"}, "ground_state": {"method": "r²SCAN", "program": "dft", "energy_above_hull_meV_per_atom": 0, "magnetic_order": "antiferromagnetic"}, "notes_on_the_results": {"notes": ["The zone's boundary is listed only where a wave doubles the cell. The softest mode there has 44% of its kinetic energy on F, 39% on Tc and 17% on Rb, and moves the atoms mostly along c.", "The forces are those of its calculated antiferromagnetic order at 0 K.", "The remaining notes are on the crystal's structure and ground state.", "Without a U, the gap in r²SCAN of a compound with moments on an open d shell can be several times too narrow."]}, "run_times": {"this_property": ["r²SCAN single point, 78 runs (spin-polarised): from 15 s (18 atoms, 64 k-points) to 70 s (36 atoms, 32 k-points) on 16 vCPUs (AMD EPYC), summing to 40 min.", "PBEsol+U single point (18 atoms, 36 k-points, spin-polarised): 11 s on 4 vCPUs (AMD EPYC).", "PBEsol+U single point (18 atoms, 144 k-points, spin-polarised): 11 s on 16 vCPUs (AMD EPYC).", "PBEsol+U relaxation (18 atoms, 36 k-points, spin-polarised, 5 steps): 10 s on 16 vCPUs (AMD EPYC).", "PBEsol+U single point with band energies, 2 runs (18 atoms, 144 k-points, spin-polarised): 16 s (bands at 49 k-points) and 18 s (bands at 83 k-points) on 16 vCPUs (AMD EPYC).", "PBEsol+U DFPT permittivity and Born charges with their ground state (18 atoms, 36 k-points, spin-polarised): 2.1 min on 16 vCPUs (AMD EPYC).", "phonopy, phonon spectrum and thermal properties from given force constants (9 atoms): 4 s on 4 vCPUs (AMD EPYC).", "phonopy, phonon density of states from given force constants (9 atoms): 2 s on 4 vCPUs (AMD EPYC).", "phonopy, phonon dispersion from given force constants (9 atoms): 2 s on 4 vCPUs (AMD EPYC).", "Together these used 11 vCPU-hours."]}}